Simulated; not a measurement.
{"formula": "Ba2MnP2", "space_group": "Ibam", "property": "altermagnetism and spin splitting", "method": {"name": "r²SCAN+rVV10", "program": "dft", "known_error": "Its classing of a given order agreed with a second analysis for all 137 antiferromagnets in our tests, so it is as sure as the calculated order and structure."}, "notes": ["The remaining notes are on the crystal's structure and ground state.", "Without a U, the gap in r²SCAN+rVV10 of a compound with moments on an open d shell can be several times too narrow.", "r²SCAN+rVV10 can choose the wrong magnetic order, or give one to a crystal that really has none."], "values": {"is_altermagnet": false, "largest_spin_moment_within_a_sphere_μB": 3.87}, "structure": {"cell": {"a": 6.87, "b": 13.13, "c": 6.275}, "sites": [["Ba", "8j", 0.1806, 0.357, 0], ["Mn", "4a", 0, 0, 0.25], ["P", "8j", 0.1981, 0.1041, 0]], "relaxed_in": "r²SCAN+rVV10", "starting_structure": "a calculated one from the Alexandria database"}, "ground_state": {"method": "r²SCAN+rVV10", "program": "dft", "energy_above_hull_meV_per_atom": 2, "magnetic_order": "antiferromagnetic"}, "notes_on_the_results": {"notes": ["In the calculated order, spins are opposed in all of the Mn–Mn pairs at 3.14 Å. The real crystal's pattern can be another.", "It isn't an altermagnet, since a translation takes one spin's atoms to the other's, which makes the two spins' bands the same at every k-point. None of the orders that were searched is one."]}}